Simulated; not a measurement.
{"formula": "ScHfAu4", "space_group": "P4/mmm", "property": "relaxed structure and formation energy", "method": {"name": "r²SCAN", "program": "our DFT code", "known_error": "On alloys and other crystals with few anions or none in our tests, it missed measured formation enthalpies by 0.05 eV per atom and volumes by 1.5% on average. Its competing phases and elements may have used any of our builds. Put on one zero, their energies agreed within 0.13 meV per atom in nine of ten, but about one magnetic run in fifty ended in another state."}, "notes": ["A learned potential took the relaxation's first steps, and DFT finished it. No distortion of lower symmetry was looked for, except any that an order of spins or orbitals brings, so the crystal may be unstable against one.", "The values with spin–orbit coupling rest on a further run, with no atom moved. All the others leave it out. In our tests on six compounds, our DFT code and VASP differed by 0.01 eV per atom on average in the coupling's effect on the formation energy.", "The hull is built from a list of measured and predicted phases of these elements, in the same method. Most of those were relaxed by a learned potential and then loosely by DFT, which in a few left the potential's cell as it was.", "In our tests the cohesive energies of 22 transition metals missed by 0.4 eV per atom on average, and a compound carries its elements' errors in proportion.", "The states at the Fermi level are averaged over about 0.1 eV.", "A label such as Au1 counts that element's sites, in the structure's order.", "The formation energy is relative to hcp Sc (ferromagnetic in r²SCAN, unlike the real metal; the moments lower that metal by about 40 meV per Sc atom), hcp Hf and fcc Au."], "structure": {"cell": {"a": 3.551, "c": 8.709}, "sites": [["Sc", "1a", 0, 0, 0], ["Hf", "1d", 0.5, 0.5, 0.5], ["Au", "2g", 0, 0, 0.3348], ["Au", "2h", 0.5, 0.5, 0.165]], "relaxed_in": "r²SCAN", "before_relaxation": {"source": "a calculated one from the Open Quantum Materials Database", "space_group": "P4/mmm", "cell": {"a": 3.562, "c": 8.754}, "sites": [["Sc", "1a", 0, 0, 0], ["Hf", "1d", 0.5, 0.5, 0.5], ["Au", "2g", 0, 0, 0.3352], ["Au", "2h", 0.5, 0.5, 0.1652]]}}, "values": {"formation_energy_eV_per_atom": -0.757, "energy_above_hull_meV_per_atom": 8, "cohesive_energy_eV_per_atom": 4.77, "band_gap_eV": 0.0, "states_at_fermi_level_per_eV_per_atom": 0.22, "unenhanced_sommerfeld_coefficient_mJ_per_K2_per_mol_of_atoms": 0.51, "density_g_per_cm3": 15.29, "volume_Å3_per_atom": 18.31, "magnetic_order": "none", "formation_energy_with_spin_orbit_eV_per_atom": -0.788, "band_gap_with_spin_orbit_eV": 0.0, "states_at_fermi_level_with_spin_orbit_per_eV_per_atom": 0.21, "dimensions_of_bonding": 3, "is_polar": false, "nearest_neighbours_Å": {"Au–Au": 2.87, "Hf–Au": 2.89, "Sc–Au": 2.89}, "neighbours": {"Sc": "10 Au (8 at 2.89 and 2 at 2.92 Å) and 4 Sc at 3.55 Å", "Hf": "10 Au (8 at 2.89 and 2 at 2.92 Å) and 4 Hf at 3.55 Å", "Au1": "5 Au (1 at 2.88 and 4 at 2.91 Å), 4 Hf at 2.89 Å and 1 Sc at 2.92 Å", "Au2": "5 Au (1 at 2.87 and 4 at 2.91 Å), 4 Sc at 2.89 Å and 1 Hf at 2.92 Å"}, "lowest_mixture_of_other_formulas": [{"formula": "HfAu2", "space_group": "I4/mmm", "share_of_atoms": 0.5, "formation_energy_eV_per_atom": -0.596, "structure_is_from": "the Materials Project"}, {"formula": "ScAu2", "space_group": "I4/mmm", "share_of_atoms": 0.5, "formation_energy_eV_per_atom": -0.874, "structure_is_from": "the Materials Project"}], "energy_above_that_mixture_meV_per_atom": -22}, "notes_on_the_results": {"notes": ["The crystal lies 8 meV per atom above another structure of this formula, one built by analogy with a form of MgHfAu₄, in space group C2/m. That structure has a formation energy of −0.765 eV per atom and 18.3 Å³ per atom, and is listed with 6 atoms in its primitive cell. On its own mesh of k-points, that structure's gap is zero in r²SCAN.", "The relaxed crystal is itself among the listed phases, one from OQMD.", "No lower state came from starting with parallel or opposed spins."]}, "run_times": {"relaxation_and_ground_state": ["The learned potential PET-MAD, first guess at the structure, which DFT may not use (6 atoms): 12 s on 4 vCPUs (Intel Xeon).", "Our DFT code, r²SCAN single point, 12 runs: from 8 s (6 atoms, 100 k-points, spin-polarised) to 62 s (12 atoms, 144 k-points, spin-polarised, light settings) on 4 vCPUs (Intel Xeon), summing to 4.3 min.", "Our DFT code, r²SCAN relaxation (6 atoms, 384 k-points, 5 steps): 22 s on 4 vCPUs (Intel Xeon).", "Our DFT code, r²SCAN single point with band energies (6 atoms, 384 k-points, bands at 205 k-points): 20 s on 4 vCPUs (Intel Xeon).", "Our DFT code, r²SCAN single point with density of states (6 atoms, 216 k-points, 1,728-point k-mesh for the density of states): 22 s on 4 vCPUs (Intel Xeon).", "Our DFT code, r²SCAN+SOC single point with density of states (6 atoms, 216 k-points, 1,728-point k-mesh for the density of states): 35 s on 16 vCPUs (Intel Xeon).", "Together these used 32 vCPU-minutes."]}}